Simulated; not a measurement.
{"formula": "Y6CoPd2", "space_group": "P2_1/c", "property": "plasma frequency and Fermi velocity", "method": {"name": "r²SCAN", "program": "The DFT code and BoltzTraP2 26.3.1", "known_error": "In our tests on 28 metals, its plasma frequencies missed the measured ones by 13% in the median and were mostly too high, most of all in the magnets Fe and FeSn, at 1.7 and 2.6 times the measured."}, "notes": ["BoltzTraP2 interpolated the bands from 910 irreducible k-points. The sums over the Fermi surface are at 300 K, without spin–orbit coupling. The plasma frequency is Drude's, unscreened. All electrons are taken to have one mean free path λ, which isn't calculated. Correlations that make electrons heavier are left out.", "The remaining notes are on the crystal's structure and ground state.", "r²SCAN puts the magnetic metals Cr, Fe and Co too low in energy beside many of their compounds, so one that has been made can seem unstable, most of all where that element is among its competing phases."], "values": {"plasma_frequency_eV": 1.82, "rms_fermi_velocity_1e5_m_per_s": 1.96, "resistivity_times_mean_free_path_1e-16_ohm_m2": 31.1, "lowest_plasma_frequency_eV": 1.76, "highest_plasma_frequency_eV": 1.88, "resistivity_times_mean_free_path_along_best_axis_1e-16_ohm_m2": 28.2, "resistivity_times_mean_free_path_along_worst_axis_1e-16_ohm_m2": 35.2}, "structure": {"cell": {"a": 6.552, "b": 7.268, "c": 11.815, "beta": 123.08}, "sites": [["Y", "4e", 0.1088, 0.1829, 0.4354], ["Y", "4e", 0.2666, 0.6764, 0.4336], ["Y", "4e", 0.3911, 0.0362, 0.2485], ["Co", "2a", 0, 0, 0], ["Pd", "4e", 0.1932, 0.1132, 0.7471]], "relaxed_in": "r²SCAN", "starting_structure": "a calculated one from the Alexandria database"}, "ground_state": {"method": "r²SCAN", "program": "dft", "energy_above_hull_meV_per_atom": 48, "magnetic_order": "none"}, "notes_on_the_results": {"notes": ["The plasma frequency is 1.88 eV at 2° from c, 1.81 at 2° from the normal to the bc plane and 1.76 along b, with a root mean square of 1.82. On their own k-mesh, these sums have 0.86 states per eV and atom at the Fermi level.", "The resistivity times λ is 28.2 × 10⁻¹⁶ Ω m² at 4° from c, 30.7 at 4° from the normal to the bc plane and 35.2 along b, with a harmonic mean of 31.1."]}, "run_times": {"this_property": ["r²SCAN single point with band energies, 8 runs (18 atoms, 96 k-points): from 22 s (bands at 55 k-points) to 85 s (bands at 320 k-points) on 16 vCPUs (Intel Xeon), summing to 7.2 min.", "BoltzTraP2, band interpolation and Boltzmann transport, 4 runs (18 atoms, 12 bands): from 2 s (55 irreducible k-points) to 4 s (910 irreducible k-points) on 4 vCPUs (AMD EPYC), summing to 10 s.", "Together these used 1.9 vCPU-hours."]}}